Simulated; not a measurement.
{"formula": "Ba2LaCu2NbO8", "space_group": "I4/mcm", "property": "band gap", "method": {"name": "HSE06, without phonons or spin–orbit coupling", "program": "dft", "known_error": "In our tests on nine magnetic oxides of copper, HSE06's gap was always wider than the measured one, by 1.4 eV on average."}, "notes": ["Coordinates of k are in the reciprocal axes of the conventional cell.", "The remaining notes are on the crystal's structure and ground state.", "r²SCAN can choose the wrong magnetic order, or give one to a crystal that really has none."], "values": {"band_gap_eV": 2.5, "gap_type": "indirect", "valence_top_at": "zone-boundary point k = (0.5, 0, 0.5)", "conduction_bottom_at": "Γ", "least_direct_gap_eV": 3.09, "least_direct_gap_at": "Γ", "sizes_of_the_largest_moments_within_atomic_spheres_μB": {"Cu": 0.68}}, "structure": {"cell": {"a": 5.597, "c": 24.223}, "sites": [["Ba", "8g", 0, 0.5, 0.0973], ["La", "4b", 0, 0.5, 0.25], ["Cu", "8f", 0, 0, 0.1778], ["Nb", "4c", 0, 0, 0], ["O", "8f", 0, 0, 0.0808], ["O", "8h", 0.2101, 0.7101, 0], ["O", "16l", 0.2493, 0.7493, 0.315]], "relaxed_in": "r²SCAN", "starting_structure": "a calculated one from the Materials Project"}, "ground_state": {"method": "r²SCAN", "program": "dft", "energy_above_hull_meV_per_atom": 0, "band_gap_eV": 0.46, "magnetic_order": "antiferromagnetic"}, "run_times": {"this_property": ["HSE06 single point with band energies (28 atoms, 25 k-points, bands at 3 k-points, spin-polarised): 94 s on 16 vCPUs (AMD EPYC)."]}}